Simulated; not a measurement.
{"formula": "MnSiON", "space_group": "Pca2_1", "property": "surface energy and work function", "of": {"face": "(0 0 1)", "terminations": ["O, with MnN at 0.48 Å beneath it as cut", "Si, with MnN at 0.34 Å beneath it as cut"]}, "method": {"name": "r²SCAN on a slab", "program": "dft", "known_error": "In our r²SCAN tests on four faces of Fe and Ni, work functions were 0.25 to 1.0 eV too low, and Fe's mean surface energy matched measurement; other magnets' are untested."}, "notes": ["The cut parts groups that share a corner in the crystal, and leaves the bridging O on only one of them. Such a face may bond again in a way that wasn't found, and lie much lower.", "The slab was started in the crystal's magnetic order, and no other was tried at the face.", "The surface stress is rough: in our test on one face of a metal, it went from 0.8 to 1.9 N/m with the mesh and the thickness.", "The moments are sizes, for each element's outermost atoms, however deep those lie. Each is within a sphere whose radius is about 0.4 of its atom's shortest bond, so a change in that bond at the face changes the value by that alone.", "The cut breaks 9.3 Mn–N (2.04 to 2.18 Å), 4.6 Mn–Mn (2.75 Å), 4.6 Mn–Si (2.72 Å) and 4.6 Si–O (1.73 Å) bonds per nm², for the two new faces together.", "The slab's two sides differ, so its energy and stress are their means, and any pair of numbers is in the order of the terminations.", "The slab is bare and stoichiometric. A learned potential (PET-OMat) chose its cut and starting positions, from which r²SCAN relaxed it, with its middle held. A reconstruction may have been missed, and no other thickness was tried.", "The remaining notes are on the crystal's structure and ground state.", "r²SCAN can give a metal moments that are too large, or that the real one lacks, and can choose the wrong order."], "caution": "Some of these results are doubtful; see the notes after them.", "structure": {"cell": {"a": 6.37, "b": 6.754, "c": 4.165}, "sites": [["Mn", "4a", 0.109, 0.1138, 0], ["Si", "4a", 0.0922, 0.6476, 0.0721], ["O", "4a", 0.0731, 0.4306, 0.876], ["N", "4a", 0.0645, 0.1445, 0.4826]], "relaxed_in": "r²SCAN", "starting_structure": "a calculated one from the Open Quantum Materials Database", "slab": {"atoms": 96, "thickness_A": 12.5, "surface_cell": {"a": 6.37, "b": 13.51, "gamma": 90.0}}}, "values": {"mean_surface_energy_J_per_m2": null, "work_function_eV": [4.05, 4.58], "mean_tensile_surface_stress_averaged_over_directions_N_per_m": 1.8, "outer_atoms_move_out_from_slab_middle_A": [{"O": 0.16}, {"Si": 0.37}], "moment_within_spheres_of_topmost_atoms_μB": [{"Mn": 3.87}, {"Mn": 3.86}], "their_moment_within_spheres_in_the_crystal_μB": [{"Mn": 3.6}, {"Mn": 3.6}]}, "ground_state": {"method": "r²SCAN", "program": "dft", "energy_above_hull_meV_per_atom": 548, "magnetic_order": "antiferromagnetic"}, "notes_on_the_results": {"notes": ["Relaxed in a learned potential, the crystal would itself distort in this face's cell. That may have lowered the surface energy by up to 0.85 J/m², so it isn't given as a value. The slab's free planes may have distorted too, so its other values are less sure.", "Relaxing forms new Si–O bonds of 1.72 Å in place of severed ones.", "It moves O atoms by up to 1.7 Å, so the values are of a face that has rearranged, and may no longer end as it was cut.", "The atoms of so soft a crystal can stay where the learned potential left them, with forces under the limit, so the outer atoms' moves are unsure.", "Another cut of this face, which the learned potential puts about as low or lower, wasn't calculated to the end or failed a check.", "The remaining notes are on the crystal's structure and ground state.", "Started from a learned potential's guess instead, DFT relaxes the crystal into another form, with space group Pca2_1 and 13.12 Å³ per atom, which is 50 meV per atom lower, and which the energy above the hull doesn't count.", "The ground state's bands, in r²SCAN, touch or overlap only slightly, and that functional can close a real gap."]}, "run_times": {"this_property": ["The learned potential PET-OMat, first guess at the structure, which DFT may not use (32 atoms): 12 s on 4 vCPUs (Intel Xeon).", "The learned potential PET-OMat, screening and relaxations of candidate slabs, 5 runs: from 8 s (at most 96 atoms) to 11 min (at most 186 atoms, 6 faces) on 16 vCPUs, summing to 26 min.", "r²SCAN relaxation in a fixed cell, 4 runs (spin-polarised, cell with vacuum): from 4.0 min (64 atoms, 27 k-points, 11 steps) to 32 min (128 atoms, 18 k-points, 20 steps) on 16 vCPUs, summing to 64 min.", "r²SCAN single point, 7 runs (spin-polarised): from 70 s (32 atoms, 576 k-points) to 11 min (128 atoms, 36 k-points, cell with vacuum) on 16 vCPUs, summing to 31 min.", "Together these used 32 vCPU-hours.", "These runs were for 4 cuts of its faces together."]}}